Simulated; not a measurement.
{"formula": "NaHg2O2I", "space_group": "P6_222", "property": "Pockels effect", "method": {"name": "r²SCAN perturbation theory for χ⁽²⁾, the Raman tensors, the Born charges and the vibrations at Γ, in a clamped cell at 0 K and at low optical frequency", "program": "The DFT code, with our own scripts for combining those by Veithen, Gonze and Ghosez's formula", "known_error": "In our tests on ten bulk crystals with gaps over 1.5 eV in r²SCAN, a main entry was typically 16% from the measured one and 0.6 to 1.3 times it, but three or four times off against films of AlN and GaN, and other entries were rougher."}, "notes": ["r is in Voigt's notation, with x along a and z along c. Symmetry gives the entries that aren't listed, and all change sign in the inverted crystal.", "Each largest value is over all polarisations of the light and directions of the field. The field's sense, which isn't given, is the one that makes r positive, and its parts' signs follow that.", "A field E changes the refractive index n by −n³rE/2.", "The tests that give the known error had no compound of Hg.", "The values leave out spin–orbit coupling.", "The remaining notes are on the crystal's structure and ground state.", "The gap in r²SCAN is typically 20 to 30% too narrow, by our tests.", "With spin–orbit coupling a gap in r²SCAN is usually too narrow, so it needn't be nearer the real one than the gap without."], "structure": {"cell": {"a": 6.692, "c": 10.117}, "sites": [["Na", "3a", 0, 0, 0], ["Hg", "6f", 0.5, 0, 0.167], ["O", "6j", 0.1497, 0.2994, 0.5], ["I", "3d", 0.5, 0, 0.5]], "relaxed_in": "r²SCAN", "starting_structure": "a measured one from the Crystallography Open Database"}, "values": {"largest_r_pm_per_V": 0.02, "largest_n3r_pm_per_V": 0.22, "largest_n3r_over_the_permittivity_along_the_field_pm_per_V": 0.02, "of_the_largest_r": {"light_polarised": "at θ = 45° from z, at any φ", "field": "at θ = 90° from z and at the light's φ plus 90°", "electrons_part_pm_per_V": 0.0, "ions_part_pm_per_V": 0.02, "clamped_permittivity_along_the_field": 10.1, "vibrations_that_give_most": [{"frequency_cm-1": 119, "part_pm_per_V": 0.16, "kinetic_energy": "76% on Na and 16% on Hg"}, {"frequency_cm-1": 70, "part_pm_per_V": 0.11, "kinetic_energy": "74% on Hg and 22% on I"}, {"frequency_cm-1": 174, "part_pm_per_V": -0.1, "kinetic_energy": "43% on O, 37% on Na and 20% on Hg"}]}, "r_pm_per_V": {"r41": -0.02}, "electrons_parts_pm_per_V": {"r41": 0.0}, "ions_parts_pm_per_V": {"r41": -0.02}, "refractive_indices_for_light_polarised": {"across c": 2.274, "along c": 2.055}}, "ground_state": {"method": "r²SCAN", "program": "dft", "energy_above_hull_meV_per_atom": 0, "magnetic_order": "none"}, "notes_on_the_results": {"notes": ["The electrons' response keeps r²SCAN's own gap, which is about 1.9 eV on its k-mesh, though a mesh can miss the band edges. The cell is clamped, as above its acoustic resonances, so the part that a piezoelectric strain adds is left out.", "An assumed error of 0.06 eV/Å² in the force constants could change the largest r by about 0.03 pm/V.", "The product n³r is largest for about the same light and field as r.", "The ratio of n³r to the clamped permittivity along the field is largest for about the same light and field as r."]}, "run_times": {"this_property": ["r²SCAN DFPT Raman tensors and χ⁽²⁾ with their ground state (18 atoms, 48 k-points, further k-points of its own for the field's response): 3.6 min on 16 vCPUs (AMD EPYC).", "r²SCAN DFPT Γ-point phonons, permittivity and Born charges with their ground state (18 atoms, 48 k-points, further k-points of its own for the field's response): 78 s on 16 vCPUs (AMD EPYC).", "Together these used 79 vCPU-minutes."]}}